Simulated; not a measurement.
{"formula": "BiSbO4", "space_group": "C2/c", "property": "the optical frequencies, with the atoms that move in each", "method": {"name": "lattice dynamics at Γ, starting from the crystal as relaxed in vdW-DF2", "program": "VASP 6.6.1", "run_in": "vdW-DF2", "as_run": ["VASP calculated the vibrations at Γ from displacements in vdW-DF2, for the relaxed crystal."], "in_general": "The harmonic frequencies at the zone centre of the primitive cell are calculated in the ground state's own method and magnetic order, for a metal or an insulator. They leave out the longitudinal shift, anharmonicity and the rest of the zone, so they can't show that a crystal is stable. Against 15 or more crystals' measurements, r²SCAN's and HSE06's highest frequency was typically 2 or 3% off, more if soft. Our DFT code gives the force constants, or VASP the forces on displaced atoms, from which our own scripts take them. The scripts impose the crystal's symmetry and the acoustic sum rule, and find the modes."}, "notes": ["VASP calculated the vibrations at Γ from displacements in vdW-DF2, for the relaxed crystal."], "values": {"lowest_optical_vibration_at_Γ_in_cm⁻¹": 56, "highest_vibration_at_Γ_without_the_longitudinal_shift_in_cm⁻¹": 656}, "structure": {"cell": {"a": 12.362, "b": 5.079, "c": 5.739, "beta": 104.41}, "sites": [["Bi", "4e", 0, 0.2361, 0.25], ["Sb", "4c", 0.25, 0.25, 0], ["O", "8f", 0.0964, 0.0916, 0.9615], ["O", "8f", 0.1845, 0.4714, 0.6926]], "relaxed_in": "vdW-DF2", "starting_structure": "a measured one from the Crystallography Open Database"}, "notes_on_the_results": {"notes": ["Optical vibrations at Γ in cm⁻¹, each with the element that has the largest share of its kinetic energy: 56 (99% Bi), 71 (44% Bi), 109 (48% Sb), 120 (83% O), 127 (98% Bi), 134 (80% Bi), 146 (41% O), 176 (66% O), 189 (80% Sb), 192 (98% O), 208 (98% O), 228 (79% O), 232 (83% O), 242 (83% Sb), 247 (73% Sb), 294 (82% O), 299 (99% O), 334 (89% O), 341 (93% O), 351 (99% O), 360 (100% O), 370 (55% O), 396 (100% O), 425 (100% O), 458 (92% O), 488 (100% O), 518 (96% O), 524 (100% O), 536 (94% O), 573 (96% O), 605 (96% O), 645 (100% O), 656 (100% O). In a polar crystal these are the transverse frequencies.", "Each element's frequency in cm⁻¹, if one of its atoms moved in every primitive cell, all in step, with the other atoms held, as a root mean square over sites and directions: Bi 112, Sb 230 and O 409. The root mean square of all the frequencies at Γ, with the three acoustic ones as zero, is 350 cm⁻¹."]}, "run_times": {"this_calculation": ["VASP, vdW-DF2 forces in one displaced cell for Γ phonons, 18 runs (12 atoms, 100 k-points): 3.3 to 8.2 min each on 16 vCPUs, summing to 80 min."]}}